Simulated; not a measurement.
{"formula": "Zr5GeBi2", "space_group": "Pbam", "property": "orbital make-up of the electronic states", "method": {"name": "r²SCAN, with Löwdin's projections of the states", "program": "our DFT code", "known_error": "In our tests on 61 crystals, our DFT code and VASP agreed within 0.05 eV on a centre and 1 point on a share nine times in ten, but another choice of orbitals often changes a share by 10 to 60% of itself, and typically moves a centre by 0.1 eV, or by 0.3 for an early metal's d and 0.7 for a metal's p."}, "notes": ["Our DFT code projects the states on free atoms' orbitals, made orthogonal by Löwdin's method, and our own script averages over energy, so counts and shares are approximate.", "A shell's centre is the mean energy of the middle 80% of its filled states, over all its element's atoms, and its marks are the means around their 10% and 90% points. Its count includes its share of the bonds, so a formally empty shell has one too.", "Energies are from the Fermi level, and states are counted down to −17 eV. A shell may have gaps between its marks, so its centre is a mean and needn't be a level. Weight in a distant band can pull a mark far out, and the centre too.", "Densities of states are of both spins, and are converged to about 5%, except beside narrow peaks and in dips. Those at the Fermi level are averaged over about 0.1 eV, so beside a steep edge they take in its tail.", "The rest of the states lies in shells that aren't named, such as most elements' outer s, or in no orbital, as between the atoms. Most metals' empty p shells aren't projected on, so their neighbours' counts and shares take in part of that weight.", "These states are calculated without spin–orbit coupling, which would split Bi 6p."], "structure": {"cell": {"a": 7.565, "b": 11.639, "c": 4.179}, "sites": [["Zr", "2a", 0, 0, 0], ["Zr", "4g", 0.133, 0.2937, 0], ["Zr", "4h", 0.2052, 0.571, 0.5], ["Ge", "2c", 0, 0.5, 0], ["Bi", "4h", 0.0874, 0.8239, 0.5]], "relaxed_in": "r²SCAN", "starting_structure": "a calculated one from the Alexandria database"}, "values": {"filled_shells": {"Zr 4d": {"electrons_per_atom": 3.2, "centre_eV": -1.83, "lower_mark_eV": -5.2, "upper_mark_eV": -0.3}, "Ge 4s": {"electrons_per_atom": 1.4, "centre_eV": -8.98, "lower_mark_eV": -9.2, "upper_mark_eV": -7.1}, "Ge 4p": {"electrons_per_atom": 3.0, "centre_eV": -2.79, "lower_mark_eV": -4.3, "upper_mark_eV": -1.8}, "Bi 6s": {"electrons_per_atom": 1.5, "centre_eV": -11.95, "lower_mark_eV": -12.4, "upper_mark_eV": -11.0}, "Bi 6p": {"electrons_per_atom": 3.6, "centre_eV": -3.67, "lower_mark_eV": -5.1, "upper_mark_eV": -2.4}}, "states_at_the_fermi_level_per_eV_per_atom": 0.63, "mean_states_per_eV_per_atom_in_ranges_from_the_fermi_level": {"−1.5 to 0 eV": 0.82, "−0.3 to 0 eV": 0.82, "0 to 0.3 eV": 0.5, "0 to 1.5 eV": 0.66}, "shares_at_the_fermi_level_percent": {"Zr 4d": 87, "Bi 6p": 3, "Ge 4p": 3, "the rest": 6}, "states_at_the_fermi_level_per_eV_per_atom_of_its_element": {"Zr 4d": 0.88, "Ge 4s": 0.017, "Ge 4p": 0.13, "Bi 6s": 0.006, "Bi 6p": 0.081}}, "ground_state": {"method": "r²SCAN", "program": "our DFT code", "energy_above_hull_meV_per_atom": 89, "magnetic_order": "none"}, "notes_on_the_results": {"notes": ["Within 1.5 eV of the Fermi level the density of states, per eV and atom and averaged over about 0.1 eV, is highest (1.09) at −1.00 eV. It stays above half of that from −1.43 to −0.43 eV. Within 1.5 eV of the Fermi level it is lowest (0.32) at the lower end of that range."]}, "run_times": {"this_property": ["Our DFT code, r²SCAN single point with density of states (16 atoms, 135 k-points, 864-point k-mesh for the density of states): 52 s on 16 vCPUs (Intel Xeon)."]}}